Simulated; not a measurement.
{"material": "amorphous Si₇₉Al₁₂Zr₉ oxynitride with 66% N", "nominal_atomic_percent": {"Al": 4.88, "N": 39.16, "O": 20.17, "Si": 32.13, "Zr": 3.66}, "how_its_cells_were_made": "The learned potential PET-MAD-S 1.6 cooled 6 melts of about 100 atoms (starting temperature 3900 to 4300 K) at 86 to 94 K/ps, with its pressure corrected to DFT's, to 45% of their starting temperature, and then to 300 K in a few ps. VASP, in r²SCAN+rVV10 without spin, then relaxed each glass's atoms and volume at 0 K. Springs kept the hot anions from pairing. So fast a quench leaves more disorder than a real glass has, and the composition may really crystallise or unmix.", "cell": "Number 1 of 6. One cell's values scatter about the glass's.", "atoms_in_the_cell": {"Al": 5, "N": 39, "O": 21, "Si": 32, "Zr": 4}, "structure": {"method": "A learned potential's quench, last relaxed in r²SCAN+rVV10 by our DFT code.", "cubic_cell_side_angstrom": 10.679, "positions_angstrom": {"Al": [[0.75, 8.94, 7.25], [10.57, 3.54, 0.65], [3.83, 1.41, 1.97], [5.75, 5.28, 9.88], [3.18, 3.81, 0.3]], "N": [[10.45, 3.74, 9.53], [10.63, 1.91, 1.39], [0.52, 0.8, 9.39], [2.8, 4.66, 3.93], [6.21, 0.79, 9.96], [7.79, 7.46, 6.88], [8.72, 0.94, 8.59], [2.66, 7.99, 1.58], [6.09, 10.47, 4.24], [6.74, 5.89, 0.73], [4.33, 9.42, 9.84], [8.95, 9.65, 5.16], [1.25, 3.14, 7.01], [6.92, 8.99, 0.39], [4.82, 10.55, 1.7], [1.11, 9.92, 5.69], [9.22, 3.07, 6.26], [1.95, 7.28, 4.76], [0.21, 5.23, 5.45], [6.05, 5.66, 3.46], [6.62, 3.3, 5.07], [9.59, 10.19, 0.26], [3.59, 2.33, 5.6], [2.29, 1.89, 2.99], [0.43, 6.12, 2.76], [2.87, 5.37, 6.66], [4.1, 2.26, 0.32], [8.85, 7.54, 1.02], [0.23, 3.46, 3.62], [6.78, 6.98, 9.12], [1.76, 10.54, 0.82], [9.24, 4.71, 1.14], [6.72, 3.62, 10.18], [6.7, 3.72, 2.15], [2.31, 9.16, 8.21], [0.8, 9.31, 3.28], [6.61, 1.84, 7.16], [0.45, 6.3, 0.0], [4.28, 5.2, 0.82]], "O": [[3.22, 1.5, 8.16], [0.82, 5.74, 8.04], [1.64, 4.18, 1.33], [10.35, 0.98, 3.95], [3.46, 9.68, 4.06], [6.83, 9.81, 7.97], [8.59, 4.64, 4.09], [4.53, 6.85, 5.12], [10.06, 9.2, 8.32], [10.5, 7.67, 6.41], [3.36, 6.88, 9.13], [9.41, 7.21, 4.36], [9.12, 5.99, 8.92], [7.03, 8.05, 4.52], [8.24, 9.78, 2.65], [4.66, 2.36, 3.35], [4.95, 8.13, 7.47], [7.42, 4.7, 7.36], [4.95, 4.95, 8.39], [2.65, 4.5, 9.44], [5.19, 8.15, 2.87]], "Si": [[3.23, 2.9, 4.03], [7.51, 3.23, 6.54], [3.78, 8.43, 8.6], [0.26, 0.58, 0.45], [1.68, 9.25, 1.86], [2.03, 9.01, 4.54], [5.71, 2.3, 10.45], [0.57, 1.93, 2.99], [4.89, 9.72, 3.18], [9.75, 10.46, 9.22], [3.43, 5.39, 8.29], [5.63, 5.17, 1.88], [2.67, 2.33, 6.95], [7.56, 9.59, 4.12], [5.55, 10.04, 0.18], [10.52, 10.17, 4.54], [0.27, 6.67, 4.49], [3.12, 6.04, 5.08], [6.55, 8.24, 7.82], [10.58, 5.43, 9.33], [8.5, 9.24, 1.15], [7.87, 6.12, 7.96], [1.21, 4.84, 6.75], [9.84, 3.96, 4.9], [7.05, 4.27, 3.76], [5.72, 7.18, 4.06], [7.64, 4.31, 0.84], [1.3, 4.65, 2.98], [7.08, 0.72, 8.38], [10.01, 6.26, 1.34], [9.03, 7.99, 5.77], [7.35, 7.35, 0.11]], "Zr": [[2.47, 6.51, 0.44], [2.63, 0.06, 9.48], [5.57, 1.59, 5.27], [10.21, 2.39, 8.1]]}}, "density": {"method": "The volume that VASP's r²SCAN+rVV10 gave after the learned potential's quench.", "known_error": "It was 4% from the measured density (root mean square) in 45 oxide glasses and dense films.", "g_per_cm3": 3.11}, "thermal_conductivity": {"method": "Calculated by the harmonic theory of Allen and Feldman, in r²SCAN+rVV10 without spin, by our plane-wave PAW DFT code. That relaxed the cell's atoms again at its volume, to 0.003 eV/Å, and found its force constants by perturbation theory, at 500 eV and Γ. They were interpolated to 4×4×4 wavevectors, with the long-ranged forces of the Born charges. A mode's diffusivity sums its couplings to the others by the heat flux, and we gave that sum's delta function a Gaussian's standard deviation of 1.6 meV, which is four spacings of the lower half of the modes. The modes have Bose–Einstein statistics, and the structure is frozen at every temperature. Anharmonicity, the long free paths of sound waves, any electrons' heat and a film's interfaces are left out.", "known_error": "It usually reads low, and it failed its check on films. For about 55 bulk oxide glasses at room temperature, it gave a median 0.8 of the measured value, and 0.65 to 1.1 for eight in ten. About a quarter of those were measured as diffusivities, which we multiplied by our own heat capacities. For 19 oxide and nitride films the median was 0.8 too, but that range was 0.5 to 1.6, and it predicted the changes between one laboratory's films no better than assuming none. In–Zn and In–Ga–Zn oxides read 0.45 to 0.75, and no oxide of Hf or Zr could be checked. Other temperatures are nearly unchecked, and the cold values can be much lower still, as Si₃N₄'s was at 100 K.", "cautions": ["Some of these results are doubtful; see the notes after them."], "at_300_k_w_per_m_k": 1.11, "along_x_y_and_z_at_300_k_w_per_m_k": [1.15, 1.03, 1.13], "by_temperature_w_per_m_k": {"100 K": 0.453, "150 K": 0.69, "200 K": 0.869, "250 K": 1.0, "300 K": 1.11, "400 K": 1.24, "500 K": 1.33, "600 K": 1.38}, "notes_on_the_results": {"cautions": ["In this cell, halving or doubling the Gaussian changes the value at 100 K by 12%."]}}, "dielectric_response": {"method": "Perturbation theory in r²SCAN+rVV10 by our DFT code, on a shifted 2×2×2 mesh, with the ions' part from the harmonic modes at Γ. One soft mode can dominate that part in a cell.", "known_error": "These weren't themselves checked against measurements. In 356 oxide cells both constants were a median 2% above those of a method in VASP, whose static constant erred by about 25% against measured oxides. That one was 1.6 to 1.8 times too high for five of nine films with much La or Zr, and only 0.4 to 0.6 of the four highest measured constants, those of Nb₂O₅, SrTa₂O₆, LaLuO₃ and a bismuth borate.", "electronic_dielectric_constant": 3.72, "static_dielectric_constant": 8.77, "mean_born_charges_e": {"Al": 2.76, "N": -2.4, "O": -2.0, "Si": 3.27, "Zr": 4.3}}, "run_times": ["r²SCAN+rVV10 relaxation, perturbation theory with a field and Allen–Feldman sums in our DFT code (101 atoms): 470 s on 16 vCPUs (AMD EPYC)."]}